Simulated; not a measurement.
{"step": "Rh(EtCp)(chd)* + O* → Rh(cyclo[C(CHCH3)CHCHCHCH])(chd)* + OH*", "covered_by": "O*, 12 in the cell, or 7.6 a nm²", "abbreviations": {"EtCp": "ethylcyclopentadienyl, C7H9", "chd": "1,3-cyclohexadiene, C6H8"}, "face": "Rh(111)", "about": "Part of a network of reactions for the thermal atomic layer deposition of Rh on itself. The slab was cut from the crystal at rev-vdW-DF2's lattice (a = 3.811 Å), and is 6.6 Å thick, with its lowest 50% of atoms held. In rev-vdW-DF2's tests of this slab with Cl, CO and an adatom, a finer k-mesh than the energies' moved an energy of adsorption by up to 0.01 eV (0.6%), a wider cell (where the site was the same) by 0.04 eV (2.1%), and more held layers by 0.06 eV (3.0%), where the percentages are of those energies' mean size. The clean slab has no moment in rev-vdW-DF2, but r²SCAN+rVV10 has a magnetic state that is 3 meV an atom lower, which isn't used.", "method": "Plane-wave PAW DFT in our DFT code. rev-vdW-DF2 made the structures and vibrations, from starts that learned potentials proposed, and r²SCAN+rVV10, optB88-vdW and RPBE are single points on those structures. optB88-vdW is close kin to rev-vdW-DF2, so their agreement shows little. RPBE has no dispersion, so it binds large fragments too weakly, to the slab and to each other. A star marks what is adsorbed. Energies are electronic, with no zero-point energy unless they say so. PET-MAD ran with D3 dispersion. The slab is Rh100, with its lowest 50 atoms held, in a cell of 1.57 nm² by 27.5 Å, with a dipole correction. Its k-mesh is 2×2 shifted for structures and 3×3 for energies, which are extrapolated from a Gaussian smearing of 0.2 eV. Each energy had a search for lower electronic states. rev-vdW-DF2's also tested for a magnet, and the other methods have spin only where it found one. In a bond or a structure the slab's atoms are marked (s) and the layer's (l), and z is from the slab's highest atom under the layer alone. Atoms count as bonded within 1.22 times the sum of their covalent radii plus 0.1 Å, and hollows of different stacking aren't told apart. Wavenumbers are with the slab held still, so by the reduced mass the stretch of a bond to one of its atoms is too low, by up to about half where that atom is much the lighter. The layer is held still too, so the stretch of a heavy atom's bond to one of its light atoms can be several times too low. The layer's copies are spectators, and whatever the equation names is added to them. Every structure has that same count, which stay whole on the slab but are arranged anew, and its energy is taken against the layer alone, as its own search arranged it, which needn't be the lowest way. What is added can squeeze the spectators into the rest of a small cell, which can cost more than on a wide face at this coverage. Only a metal atom that is added, bare or in a complex, may bond to spectators, and not if one of its ligands is their like. Any other bond to one counts as another species, and so as another step. Whether such a layer would form, or last at a process's temperature, isn't tested here. Each reactant and product is at its lowest found, in a cell of its own with the whole layer. But Rh(EtCp)(chd)* was sought by landing the free molecule, so a lower form may lie behind a barrier. A path may pass through such a form, and the values still count from the given one.", "the_layer_alone_in_rev-vdW-DF2": {"copies_by_their_bonds": {"O to 3 Rh": 12}}, "search": "The learned potential PET-MAD began 18 scans and 40 guesses with the bonds half made, tried tops in 64 further arrangements of the spectators, and refined the lowest. DFT tried 3 of its lowest paths, and a lower one may exist. Moves between sites, of the spectators too, are taken to be faster than the step.", "known_errors": ["Against 15 barriers of small molecules on Ru, Rh, Ir and NiAl, derived from measurements (three are those of functionals that match molecular beams, one of them RPBE), the mean absolute error was 0.41 eV (46% of the mean size) in rev-vdW-DF2, 0.50 (55%) in r²SCAN+rVV10, 0.35 (39%) in optB88-vdW and 0.16 (18%) in RPBE. On average rev-vdW-DF2 put the 7 from the gas 0.56 eV (77%) too low, the 5 splittings on the surface 0.29 eV (31%) too low and the 3 recombinations 0.28 eV (22%) too high. In rev-vdW-DF2, 29 differences between them of over 0.2 eV (0.87 on average) were 58% off, and 86% had the right sign. So rev-vdW-DF2 missed our pass mark (0.2 eV and 25%, with differences under 50% off and 85% right in sign). RPBE met it. Trends between faces are barely tested. No measured case had a halogen, a precursor or a large ligand, or was on Mo or a silicide.", "In all 26 whole reactions that were checked against tabulated enthalpies (of metal halides, carbonyls and RuO₄), all four methods put the way from the gaseous precursor to the film too far uphill, by a mean 1.6 to 1.9 eV a molecule (47% to 57% of the mean size). Their spread doesn't show this error, and how it's shared among the steps is unknown.", "That check is of clean faces. Among spectators only two values were checked, water's binding among O on Ru and CO's barrier to burning among O on Rh (with 0.44 of a layer, against the measured 0.5), and the mean absolute error was 0.18 eV (20% of the mean size) in rev-vdW-DF2, 0.33 (37%) in r²SCAN+rVV10, 0.18 (21%) in optB88-vdW and 0.27 (30%) in RPBE. These are too few for a pass.", "A lower arrangement may exist. A fragment that is no step's reactant has seldom had such a start.", "Of 161 random states and tops on covered faces, a search twice as long from another seed found one lower by over 0.1 eV for 29 (18%), by 1.12 eV at most, and only a higher one for 25. It found one for 1 of the 2 that had none.", "In 14 random cases with no spin in the narrower cells, VASP's r²SCAN+rVV10 gave the saddles' heights over their two ends within 0.008 eV of this program's on average (1.0% of their mean size), and 0.04 eV at worst."], "outcome": "The top is a saddle that was converged on DFT's forces, with a negative curvature along its mode. DFT relaxations from its two sides gave the structures before and after it. Those could stop at 0.05 eV/Å, so either may be a shelf and no true minimum.", "top_above_the_reactants_eV": {"covered": {"rev-vdW-DF2": 0.91, "r²SCAN+rVV10": 1.0, "optB88-vdW": 0.95, "RPBE": 1.03, "range": "0.12 eV, 12% of their mean size (0.09 eV without RPBE)"}, "clean": {"rev-vdW-DF2": 1.06, "r²SCAN+rVV10": 1.12, "optB88-vdW": 1.09, "RPBE": 1.09}}, "rise_of_the_top_from_the_clean_face_eV": {"rev-vdW-DF2": 0.96, "r²SCAN+rVV10": 1.2, "optB88-vdW": 0.72, "RPBE": 0.29, "range": "0.91 eV, 115% of their mean size (0.48 eV without RPBE)", "signs": "agree"}, "rates": {"about": "By transition-state theory, at kT/h over the highest in free energy of the top and the two sides, with no tunnelling, diffusion or count of equivalent paths. Where two fragments meet, a constant is per site, and is to be multiplied by both coverages. The adsorbate's atoms vibrate harmonically on a rigid slab, with imaginary modes and those under 50 cm⁻¹ raised to that, which understates the entropy of what is loosely bound. They leave out the layer's own vibrations and the entropy of its arrangements. The products apart have no energy here, so no rise to them is counted.", "°C": [200, 300, 400], "forward": {"rev-vdW-DF2_zero_point_change_to_the_top_eV": -0.19, "rev-vdW-DF2_prefactor_over_the_top_at_300_°C_per_s": "7.1e+12", "log10_rate_constant_per_s": {"rev-vdW-DF2": [5.1, 6.5, 7.5], "r²SCAN+rVV10": [4.1, 5.7, 6.8], "optB88-vdW": [4.7, 6.2, 7.2], "RPBE": [3.8, 5.5, 6.6], "range": [1.3, 1.0, 0.9], "range_without_RPBE": [1.0, 0.8, 0.7]}}}, "in_rev-vdW-DF2": {"apart": {"Rh(EtCp)(chd)*": "no bond to the slab", "O*": "O to 3 Rh"}, "along_the_path": {"before": {"eV_against_the_top_on_the_structures_mesh": -0.8, "parting_C6–H8_Å": 1.1, "forming_H8–O32_Å": 2.44, "bonded": "O to 3 Rh"}, "top": {"eV_against_the_top_on_the_structures_mesh": 0.0, "parting_C6–H8_Å": 1.4, "forming_H8–O32_Å": 1.21, "bonded": "O to 3 Rh"}, "after": {"eV_against_the_top_on_the_structures_mesh": -0.58, "parting_C6–H8_Å": 2.42, "forming_H8–O32_Å": 0.98, "bonded": "O to 2 Rh"}}, "at_the_top": {"bonds_to_the_slab_Å": {"O32–Rh(s)": [2.07, 2.09, 2.18]}, "own_bonds_Å": {"C2–C6": 1.51, "C6–H8": 1.4, "Rh1–C9": 2.37, "C6–C9": 1.43, "Rh1–C10": 2.22, "C9–C10": 1.45, "Rh1–C12": 2.2, "C10–C12": 1.43, "Rh1–C14": 2.21, "C12–C14": 1.44, "Rh1–C16": 2.26, "C9–C16": 1.45, "C14–C16": 1.42, "Rh1–C18": 2.12, "Rh1–C20": 2.14, "C18–C20": 1.44, "Rh1–C22": 2.19, "C20–C22": 1.42, "C22–C24": 1.51, "C24–C27": 1.54, "Rh1–C30": 2.19, "C18–C30": 1.41, "C27–C30": 1.51, "H8–O32": 1.21}, "bader_charge_e": 0.11, "bader_charges_e": {"Rh1": 0.47, "C2": 0.03, "C6": -0.1, "C9": -0.03, "C10": -0.11, "C12": -0.08, "C14": -0.07, "C16": -0.09, "C18": -0.08, "C20": -0.08, "C22": -0.07, "C24": 0.06, "C27": 0.06, "C30": -0.07, "O32": -0.83}, "work_function_eV": {"the_layer_alone": 6.37, "with_it": 4.37}, "wavenumbers_cm-1": "1287i 22 31 39 44 53 56 72 105 117 128 137 165 210 217 233 292 312 320 329 342 347 409 438 449 517 535 552 559 586 624 660 769 794 804 807 812 827 836 854 869 877 894 895 897 925 976 986 998 1000 1018 1032 1042 1048 1051 1060 1106 1112 1126 1162 1164 1187 1222 1245 1258 1298 1303 1322 1335 1362 1367 1390 1400 1414 1419 1427 1442 1446 1460 1490 2904 2916 2918 2958 2977 2979 2987 3019 3034 3052 3058 3094 3132 3136 3146 3153", "to_the_nearest_spectators_Å": ["H17–O(l) 2.29", "H4–O(l) 2.33", "H7–O(l) 2.45"], "structure_Å": "Rh1 0.00 0.00 4.62; C2 3.16 -3.02 4.05; H3 3.60 -2.11 4.48; H4 3.81 -3.35 3.23; H5 3.18 -3.80 4.84; C6 1.74 -2.80 3.57; H7 1.33 -3.59 2.93; H8 1.91 -1.95 2.48; C9 0.78 -2.23 4.46; C10 1.00 -1.63 5.75; H11 1.97 -1.52 6.24; C12 -0.26 -1.33 6.35; H13 -0.42 -0.96 7.36; C14 -1.28 -1.63 5.39; H15 -2.35 -1.50 5.53; C16 -0.65 -2.13 4.21; H17 -1.14 -2.42 3.29; C18 -0.26 1.56 3.21; H19 -0.14 1.30 2.15; C20 0.88 1.85 4.03; H21 1.89 1.85 3.60; C22 0.62 1.95 5.42; H23 1.48 1.96 6.09; C24 -0.64 2.60 5.94; H25 -0.83 2.24 6.97; H26 -0.45 3.68 6.03; C27 -1.86 2.32 5.03; H28 -2.68 1.88 5.61; H29 -2.26 3.27 4.61; C30 -1.50 1.42 3.88; H31 -2.32 0.99 3.31; O32 2.12 -1.44 1.41; Rh(s) 3.45 -2.18 -0.03; Rh(s) 2.18 0.13 -0.10; Rh(s) 0.82 -2.10 -0.07; O(l) -0.56 -2.91 1.13; O(l) 4.82 -3.03 1.16; O(l) 0.86 -5.22 1.16"}}, "notes": ["Rh(EtCp)(chd)* is bound differently on the clean face (C to 1 Rh (×4)), so the two faces' values are of unlike states.", "Some of the clean face's values are from a cell of another width."], "doubts": ["Some of these results are doubtful; see the notes after them."], "notes_on_the_results": {"doubts": ["Rh(EtCp)(chd)* has a moment, but r²SCAN+rVV10 would make the whole slab a magnet. So that method ran without spin, and its energy includes rev-vdW-DF2's change with spin, of -0.01 eV.", "Rh(EtCp)(chd)* has no bond to the surface, but a Bader charge of +0.59 e in rev-vdW-DF2. The energy of such a transfer of charge depends on the cell's area, and these functionals tend to overstate it."]}, "run_times": ["a search for a fragment's layers with the learned potential PET-MAD (133 atoms): 1,316 s on 16 vCPUs (AMD EPYC).", "anneals by molecular dynamics, and relaxations with a learned potential, and not DFT (112 atoms): 91 s on one shared H100.", "relaxations with a learned potential, and not DFT (112 atoms): 1 s on one shared H100.", "rev-vdW-DF2 relaxation of a slab in our DFT code, 5 runs (112 atoms): 83 to 113 s each on 16 vCPUs (AMD EPYC).", "rev-vdW-DF2 single point on a slab in our DFT code, with a search for lower electronic states, 5 runs (112 atoms): 61 to 828 s each on 16 vCPUs (AMD EPYC).", "a search for a fragment's poses with the learned potential PET-MAD (131 atoms): 1,600 s on 16 vCPUs (AMD EPYC).", "a search for a step's saddles with the learned potential PET-MAD, 2 runs (132 to 144 atoms): 1,892 to 2,754 s each on 16 vCPUs (AMD EPYC, Intel Xeon).", "a search for a fragment's poses among spectators with the learned potential PET-MAD (143 atoms): 718 s on 16 vCPUs (Intel Xeon).", "rev-vdW-DF2 search for a saddle and its ends in our DFT code, with the learned potential PET-MAD choosing the steps (144 atoms): 4,761 s on 16 vCPUs (Intel Xeon).", "r²SCAN+rVV10 single point on a slab in our DFT code, with a search for lower electronic states, 3 runs (112 to 144 atoms): 408 to 917 s each on 16 vCPUs (AMD EPYC, Intel Xeon).", "optB88-vdW single point on a slab in our DFT code, with a search for lower electronic states, 3 runs (112 to 144 atoms): 104 to 646 s each on 16 vCPUs (AMD EPYC, Intel Xeon).", "RPBE single point on a slab in our DFT code, with a search for lower electronic states, 3 runs (112 to 144 atoms): 100 to 309 s each on 16 vCPUs (AMD EPYC, Intel Xeon).", "a run of our DFT code that needed more memory (144 atoms): 1,643 s on 16 vCPUs (Intel Xeon).", "rev-vdW-DF2 single point on a slab in our DFT code, with a search for lower electronic states (144 atoms): 512 s on 32 vCPUs (AMD EPYC).", "rev-vdW-DF2 force constants of an adsorbate by finite differences in our DFT code, 6 runs (144 atoms): 1,152 to 2,161 s each on 16 vCPUs (AMD EPYC, Intel Xeon)."]}